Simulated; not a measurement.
{"formula": "ThHfN2Se", "space_group": "P2_1/m", "property": "relaxed structure and formation energy", "method": {"name": "r²SCAN", "program": "our DFT code", "known_error": "On compounds other than oxides and halides in our tests, it missed measured formation enthalpies by 0.06 eV per atom and volumes by 1.6% on average. Its competing phases and elements may have used any of our builds. Put on one zero, their energies agreed within 0.13 meV per atom in nine of ten, but about one magnetic run in fifty ended in another state."}, "notes": ["A learned potential took the relaxation's first steps, and DFT finished it. No distortion of lower symmetry was looked for, except any that an order of spins or orbitals brings, so the crystal may be unstable against one.", "The values with spin–orbit coupling rest on a further run, with no atom moved. All the others leave it out. In our tests on ThN and ThTe, the coupling raised the formation energy by 0.01 eV per atom in our DFT code, but by 0.06 and 0.03 in VASP.", "The hull is built from a list of measured and predicted phases of these elements, in the same method. Most of those were relaxed by a learned potential and then loosely by DFT, which in a few left the potential's cell as it was.", "In our tests the cohesive energies of 22 transition metals missed by 0.4 eV per atom on average, and a compound carries its elements' errors in proportion.", "In our tests the cohesive energies of Th to Cm missed by up to 1 eV per atom.", "A label such as N1 counts that element's sites, in the structure's order.", "Our list of phases has no other structure of this formula, so none was compared.", "Thorium has no stable isotope, so this crystal is radioactive.", "The gap in r²SCAN is typically 20 to 30% too narrow, by our tests."], "values": {"formation_energy_eV_per_atom": -2.005, "energy_above_hull_meV_per_atom": 44, "cohesive_energy_eV_per_atom": 6.89, "band_gap_eV": 2.54, "gap_is_direct": false, "least_direct_gap_eV": 2.97, "density_g_per_cm3": 8.43, "volume_Å3_per_atom": 20.38, "magnetic_order": "none", "formation_energy_with_spin_orbit_eV_per_atom": -2.003, "band_gap_with_spin_orbit_eV": 2.54, "least_direct_gap_with_spin_orbit_eV": 2.94, "dimensions_of_bonding": 3, "is_polar": false, "nearest_neighbours_Å": {"Hf–N": 2.05, "Th–N": 2.36, "Hf–Se": 2.64}, "neighbours": {"Th": "4 N (3 at 2.36 and 1 at 2.42 Å) and 3 Se (2 at 3.13 and 1 at 3.25 Å)", "Hf": "4 N (1 at 2.05, 1 at 2.12 and 2 at 2.15 Å) and 1 Se at 2.64 Å", "N1": "3 Hf (1 at 2.05 and 2 at 2.15 Å) and 1 Th at 2.42 Å", "N2": "1 Hf at 2.12 Å and 3 Th at 2.36 Å", "Se": "1 Hf at 2.64 Å and 3 Th (2 at 3.13 and 1 at 3.25 Å)"}, "shortest_distances_of_other_pairs_Å": {"Hf–Hf": 3.18, "Th–Hf": 3.49, "Th–Th": 3.67}, "lowest_mixture_of_other_formulas": [{"formula": "Hf2N2Se", "space_group": "P6_3/mmc", "share_of_atoms": 0.5, "formation_energy_eV_per_atom": -1.895, "structure_is_by_analogy": true}, {"formula": "Th2N2Se", "space_group": "P-3m1", "share_of_atoms": 0.5, "formation_energy_eV_per_atom": -2.203, "structure_is_from": "the Materials Project"}], "energy_above_that_mixture_meV_per_atom": 44}, "structure": {"cell": {"a": 7.193, "b": 4.138, "c": 7.718, "beta": 117.47}, "sites": [["Th", "2e", 0.2301, 0.25, 0.0512], ["Hf", "2e", 0.6868, 0.25, 0.5553], ["N", "2e", 0.3655, 0.25, 0.4025], ["N", "2e", 0.8627, 0.25, 0.8644], ["Se", "2e", 0.7379, 0.25, 0.2381]], "relaxed_in": "r²SCAN", "before_relaxation": {"source": "a calculated one from the Alexandria database", "space_group": "P2_1/m", "cell": {"a": 7.239, "b": 4.148, "c": 7.727, "beta": 117.43}, "sites": [["Th", "2e", 0.2293, 0.25, 0.051], ["Hf", "2e", 0.6856, 0.25, 0.5549], ["N", "2e", 0.3653, 0.25, 0.4023], ["N", "2e", 0.8629, 0.25, 0.8647], ["Se", "2e", 0.7346, 0.25, 0.2359]]}}, "notes_on_the_results": {"notes": ["Through its 4 N and 3 Se, Th shares edges with 6 Th and 3 Hf, and corners with 3 Hf. Through its 4 N and 1 Se, Hf shares edges with 3 Th and 2 Hf, and corners with 3 Th and 2 Hf (Hf–N–Hf 148°).", "The formation energy is relative to fcc Th, hcp Hf, N₂ molecules and trigonal Se.", "No moments survive from a start with parallel spins.", "The band gap is indirect, from the zone-boundary point k = (0.5, 0, −0.5) to a point near k = (0.5, 0.41, −0.01). The least direct gap lies at Γ. Here k is in the reciprocal axes of the conventional cell."]}, "run_times": {"relaxation_and_ground_state": ["The learned potential PET-MAD, first guess at the structure, which DFT may not use (10 atoms): 14 s on 4 vCPUs (AMD EPYC).", "Our DFT code, r²SCAN single point, 3 runs (10 atoms): from 10 s (32 k-points) to 26 s (180 k-points) on 4 vCPUs (Intel Xeon), summing to 58 s.", "Our DFT code, r²SCAN relaxation (10 atoms, 48 k-points, 7 steps): 42 s on 4 vCPUs (Intel Xeon).", "Our DFT code, r²SCAN single point with band energies (10 atoms, 48 k-points, bands at 102 k-points): 15 s on 16 vCPUs (Intel Xeon).", "Our DFT code, r²SCAN single point with band energies, 2 runs (10 atoms, 48 k-points): 24 s (bands at 30 k-points) and 37 s (bands at 50 k-points) on 4 vCPUs (Intel Xeon).", "Our DFT code, r²SCAN+SOC single point with band energies (10 atoms, 32 k-points, bands at 14 k-points): 6 s on 16 vCPUs (AMD EPYC).", "Together these used 17 vCPU-minutes."]}}